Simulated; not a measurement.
{"formula": "Li3NpSb2Se6", "space_group": "C2/m", "property": "relaxed structure and formation energy", "method": {"name": "r²SCAN", "program": "dft", "known_error": "On compounds of Pa to Cm in our tests, with or without rVV10, it missed over 50 measured formation enthalpies by 0.07 to 0.08 eV per atom and 147 volumes by 2.2% on average."}, "notes": ["A learned potential took the relaxation's first steps, and DFT finished it. No distortion of lower symmetry was looked for, except any that an order of spins or orbitals brings, so the crystal may be unstable against one.", "The values with spin–orbit coupling rest on a further run, with no atom moved and the spins started along c. All the others leave it out. With Pa to Cm we haven't tested the coupling's effect on the formation energy against measurement, and it can differ much between functionals and between programs.", "The hull is built from a list of measured and predicted phases of these elements, in the same method. Most of those were relaxed by a learned potential and then loosely by DFT, which in a few left the potential's cell as it was.", "In our tests the cohesive energies of Th to Cm missed by up to 1 eV per atom.", "A label such as Li1 counts that element's sites, in the structure's order.", "The formation energy is relative to bcc Li, α-Np, rhombohedral Sb and trigonal Se.", "Our list of phases has no other structure of this formula, so none was compared.", "A partly filled 5f shell has several states in r²SCAN, and a calculation can end in one that is up to 0.1 eV per atom above the lowest, with another gap and another ranking of the magnetic orders.", "The moments on neptunium are the spins alone, without the orbital moment, which opposes the spin and is usually as large or larger. The real moments on neptunium, and their order, may be quite different, or they may vanish.", "Neptunium has no stable isotope, so this crystal is radioactive.", "With spin–orbit coupling a gap in r²SCAN is usually too narrow, so it needn't be nearer the real one than the gap without.", "r²SCAN can choose the wrong magnetic order, or give one to a crystal that really has none."], "caution": "Some of these results are doubtful; see the notes after them.", "values": {"formation_energy_eV_per_atom": -1.051, "energy_above_hull_meV_per_atom": 16, "cohesive_energy_eV_per_atom": 3.5, "band_gap_eV": 1.32, "gap_is_direct": false, "least_direct_gap_eV": 1.36, "density_g_per_cm3": 5.66, "volume_Å3_per_atom": 23.84, "magnetic_order": "antiferromagnetic", "kind_of_order_is_decided_in_this_method": false, "net_moment_μB_per_formula_unit": 0.0, "formation_energy_with_spin_orbit_eV_per_atom": -1.029, "band_gap_with_spin_orbit_eV": 1.07, "dimensions_of_bonding": 3, "is_polar": false, "nearest_neighbours_Å": {"Li–Se": 2.71, "Sb–Se": 2.88, "Np–Se": 2.94}, "neighbours": {"Li1": "6 Se (2 at 2.79 and 4 at 2.88 Å) [LiSe₆ octahedron]", "Li2": "6 Se (2 at 2.71, 2 at 2.86 and 2 at 3.00 Å) [LiSe₆ octahedron, uneven bonds, angles 85 to 94°]", "Np": "6 Se (4 at 2.94 and 2 at 2.95 Å) [NpSe₆ octahedron]", "Sb": "6 Se (4 at 2.88 and 2 at 2.90 Å) [SbSe₆ octahedron]", "Se1": "3 Li (1 at 2.79 and 2 at 3.00 Å), 2 Sb at 2.88 Å and 1 Np at 2.95 Å", "Se2": "3 Li (1 at 2.71, 1 at 2.86 and 1 at 2.88 Å), 2 Sb at 2.88 and 2.90 Å and 1 Np at 2.94 Å"}, "shortest_distances_of_other_pairs_Å": {"Li–Li": 3.94, "Li–Sb": 3.96}, "lowest_mixture_of_other_formulas": [{"formula": "LiSbSe2", "space_group": "C2/c", "share_of_atoms": 0.667, "formation_energy_eV_per_atom": -0.718, "structure_is_by_analogy": true}, {"formula": "Np2Se3", "space_group": "Pnma", "share_of_atoms": 0.208, "formation_energy_eV_per_atom": -1.964, "structure_is_by_analogy": true}, {"formula": "Li2Se", "space_group": "Fm-3m", "share_of_atoms": 0.125, "formation_energy_eV_per_atom": -1.429, "structure_is_from": "the Materials Project"}], "energy_above_that_mixture_meV_per_atom": 16}, "structure": {"cell": {"a": 7.095, "b": 12.317, "c": 6.946, "beta": 109.52}, "sites": [["Li", "2a", 0, 0, 0], ["Li", "4g", 0, 0.3197, 0], ["Np", "2d", 0, 0.5, 0.5], ["Sb", "4h", 0, 0.1652, 0.5], ["Se", "4i", 0.2441, 0, 0.7583], ["Se", "8j", 0.2464, 0.1694, 0.2436]], "relaxed_in": "r²SCAN", "before_relaxation": {"source": "a calculated one from the Alexandria database", "space_group": "C2/m", "cell": {"a": 7.108, "b": 12.325, "c": 6.938, "beta": 109.79}, "sites": [["Li", "2a", 0, 0, 0], ["Li", "4g", 0, 0.3221, 0], ["Np", "2d", 0, 0.5, 0.5], ["Sb", "4h", 0, 0.1653, 0.5], ["Se", "4i", 0.2502, 0, 0.7598], ["Se", "8j", 0.2473, 0.1674, 0.2425]]}}, "notes_on_the_results": {"notes": ["Through its 6 Se, each Li shares edges with 6 Li, 2 Np and 4 Sb, and corners with 2 Np and 4 Sb. Through its 6 Se, Np shares edges with 6 Li and 6 Sb, and corners with 6 Li. Through its 6 Se, Sb shares edges with 6 Li, 3 Np and 3 Sb, and corners with 6 Li.", "Its gap is called direct or indirect in the zone of the magnetic cell, which is twice as large as the crystal's primitive cell and folds its bands. r²SCAN puts the filled 5f levels of neptunium too high and the empty ones too low, so the real gap may be much wider than r²SCAN's.", "Its band edges weren't searched for again with spin–orbit coupling, so its gap with that may be too wide.", "Its orders lie further apart than couplings of spins could put them, mostly by their fillings of the 5f orbitals, so the order is in doubt."]}, "run_times": {"relaxation_and_ground_state": ["The learned potential PET-OMat, first guess at the structure, which DFT may not use (12 atoms): 6 s on 4 vCPUs (AMD EPYC).", "r²SCAN single point, 4 runs (12 atoms, spin-polarised): from 53 s (40 k-points, light settings) to 1.7 min (36 k-points) on 4 vCPUs (Intel Xeon), summing to 4.7 min.", "r²SCAN single point, 7 runs (spin-polarised): from 23 s (24 atoms, 18 k-points, light settings) to 3.7 min (24 atoms, 80 k-points) on 16 vCPUs (Intel Xeon), summing to 11 min.", "r²SCAN relaxation (12 atoms, 36 k-points, spin-polarised, 8 steps): 85 s on 16 vCPUs (Intel Xeon).", "r²SCAN single point with band energies, 4 runs (24 atoms, spin-polarised): from 3.1 min (12 k-points, bands at 11 k-points) to 4.8 min (80 k-points, bands at 104 k-points) on 16 vCPUs (Intel Xeon), summing to 16 min.", "r²SCAN+SOC single point with band energies (24 atoms, 12 k-points, bands at 11 k-points): 11 min on 16 vCPUs (Intel Xeon).", "Together these used 11 vCPU-hours."]}}